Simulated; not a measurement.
{"formula": "Ba4Sr", "space_group": "R-3m", "property": "orbital make-up of the electronic states", "method": {"name": "r²SCAN, with Löwdin's projections of the states", "program": "our DFT code", "known_error": "In our tests on 61 crystals, our DFT code and VASP agreed within 0.05 eV on a centre and 1 point on a share nine times in ten, but another choice of orbitals often changes a share by 10 to 60% of itself, and typically moves a centre by 0.1 eV, or by 0.3 for an early metal's d and 0.7 for a metal's p."}, "notes": ["Our DFT code projects the states on free atoms' orbitals, made orthogonal by Löwdin's method, and our own script averages over energy, so counts and shares are approximate."], "caution": "The crystal's structure or ground state is in some doubt; see the notes after the results.", "structure": {"cell": {"a": 7.183, "c": 21.975}, "sites": [["Ba", "6c", 0, 0, 0.1986], ["Ba", "6c", 0, 0, 0.3982], ["Sr", "3a", 0, 0, 0]], "relaxed_in": "r²SCAN", "starting_structure": "a calculated one from the Alexandria database"}, "values": {"filled_shells": null, "shares_at_the_fermi_level_percent": null}, "ground_state": {"method": "r²SCAN", "program": "our DFT code", "energy_above_hull_meV_per_atom": 1, "magnetic_order": "ferromagnetic", "kind_of_order_is_decided_in_this_method": false}, "notes_on_the_results": {"notes": ["A run for this analysis departs from the ground state's: the energy differs by over 25 meV per atom and a moment differs by 0.23 μB. So one of the two isn't converged, or they are in different states. For that reason its figures, which follow, don't count as the crystal's values. Filled states per atom, of the shells that this analysis covers, with their centre, and in brackets their mean energies around the 10% and the 90% mark: Ba 5p, 6.0 electrons at −14.73 eV (−14.88 to −14.60). Energies are from the Fermi level, and states are counted down to −17 eV. A shell may have gaps between its marks, and a little weight in a distant band can pull either one far out.", "A run for this analysis departs from the ground state's: the energy differs by over 25 meV per atom and a moment differs by 0.23 μB. So one of the two isn't converged, or they are in different states. For that reason its figures, which follow, don't count as the crystal's values. States at the Fermi level, per eV and per atom of each element: Ba 5d 0.708 and Sr 4d 0.496. So the states there are 75% Ba 5d, 13% Sr 4d and 12% in other orbitals. The d shells of Ba and Sr are wide enough to take in part of their neighbours' states, so their shares can be too high. All the states, of both spins, per eV and atom: 0.756 at the Fermi level. Below it they average 1.684 over 0.3 eV and 1.065 over 1.5 eV, and above it 1.229 and 2.118. Averaged over about 0.1 eV, the curve that gives those means has 1.280 at its own Fermi level, so the figures at the Fermi level depend much on how the states are smeared and sampled. Within 1.5 eV of the Fermi level, and averaged over about 0.1 eV, that density is highest (3.13) at +0.80 eV. It is lowest (0.38) at −1.40 eV.", "The remaining notes are on the crystal's structure and ground state.", "The magnetic order is undecided, since a rougher run with opposed spins, which are slight within the atomic spheres, ended near or below parallel spins and wasn't followed up. DFT often gives a metal weak moments that the real one lacks, so this one's may not be real.", "A distortion to a lower symmetry strains the crystal by up to 1.5%, which is averaged out in the structure that is given."]}, "run_times": {"this_property": ["Our DFT code, r²SCAN single point with density of states, 4 runs (10 atoms, 600-point k-mesh for the density of states, spin-polarised): from 4.8 min (108 k-points) to 11 min (405 k-points) on 16 vCPUs (AMD EPYC), summing to 32 min.", "Of these, the runs added for the analysis of the shells (methods run: r²SCAN) used 4.4 vCPU-hours.", "Of these, the runs added for the analysis of the Fermi level (methods run: r²SCAN) used 4.3 vCPU-hours.", "A calculation may also rest on runs that weren't added for it."]}}